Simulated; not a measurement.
{"formula": "Ti4C2BiAs", "space_group": "P-6m2", "property": "Bader charges", "method": {"name": "r²SCAN, with Bader's analysis of the density", "program": "our DFT code", "known_error": "In our tests on over 100 crystals, our DFT code's and VASP's mean charges of an element differed by 0.01 e in the median, and by about 0.3 e at most, in perchlorates, where our DFT code's match a calculation with all the electrons."}, "notes": ["Sites are numbered by element in the order of the structure's list, and are given only where an element's atoms differ by 0.05 e or more.", "A Bader charge is not an oxidation state: in a salt it's usually smaller, and in an alloy it also counts how the atoms share the space.", "Our own script averages the atoms' charges, and gives any maximum of the density on a bond between two like atoms of a non-metal or metalloid to those atoms.", "Electrons between the atoms, as in an electride, count as an atom's unless the density has a maximum there.", "The values leave out spin–orbit coupling."], "values": {"mean_charges_e": {"Ti": 1.54, "C": -2.09, "Bi": -0.79, "As": -1.21}, "charges_of_unlike_sites_e": {"Ti1": 1.59, "Ti2": 1.5}, "mean_basin_volumes_Å3": {"Ti": 9.6, "C": 14.4, "Bi": 27.9, "As": 21.5}}, "structure": {"cell": {"a": 3.248, "c": 12.745}, "sites": [["Ti", "2g", 0, 0, 0.3575], ["Ti", "2h", "1/3", "2/3", 0.1858], ["C", "2i", "2/3", "1/3", 0.2678], ["Bi", "1a", 0, 0, 0], ["As", "1d", "1/3", "2/3", 0.5]], "relaxed_in": "r²SCAN", "starting_structure": "a calculated one from the Open Quantum Materials Database"}, "ground_state": {"method": "r²SCAN", "program": "our DFT code", "energy_above_hull_meV_per_atom": 88, "magnetic_order": "none"}, "run_times": {"this_property": ["Our DFT code, r²SCAN single point with Bader charges (8 atoms, 900 k-points): 36 s on 4 vCPUs (Intel Xeon)."]}}